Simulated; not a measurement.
{"formula": "Al2Si4O11", "space_group": "P-1", "property": "a calculation that gave no result", "of": {"calculation": "a search for hops in a learned potential", "settings": {"ion": "Al", "by": "vacancy"}}, "method": {"name": "a search for hops in a learned potential, for the crystal as relaxed in r²SCAN+rVV10", "program": "UPET 0.3.1, and the DFT code"}, "notes": ["The remaining notes are on the crystal's structure and ground state.", "The gap in r²SCAN+rVV10 is typically 20 to 30% too narrow, by our tests."], "structure": {"cell": {"a": 5.182, "b": 5.189, "c": 9.364, "alpha": 85.86, "beta": 79.27, "gamma": 61.36}, "sites": [["Al", "2i", 0.1879, 0.1873, -0.0002], ["Si", "2i", 0.2324, 0.5103, 0.7021], ["Si", "2i", 0.4129, 0.137, 0.2993], ["O", "1a", 0, 0, 0], ["O", "2i", 0.0613, 0.2812, 0.3687], ["O", "2i", 0.1163, 0.4895, 0.8749], ["O", "2i", 0.3998, 0.1813, 0.6319], ["O", "2i", 0.461, 0.6432, 0.6755], ["O", "2i", 0.449, 0.0757, 0.1259]], "relaxed_in": "r²SCAN+rVV10", "starting_structure": "a measured one from the Crystallography Open Database"}, "ground_state": {"method": "r²SCAN+rVV10", "program": "dft", "energy_above_hull_meV_per_atom": 56, "magnetic_order": "none"}, "notes_on_the_results": {"notes": ["No barrier is given for Al by vacancies, since the search in the learned potential failed to reach the saddle of a hop that may decide the barrier, and a second search, in PET-OMat, gave no sound path either. So DFT had no sound path to calculate. The search ran in the learned potential PET-MAD, in a supercell of 68 atoms that repeats every 10.4 Å, with the crystal's lattice held. The potential has no notion of charge. The vacancy is on a single site (1 atom of O has moved 1.1 Å). Halfway along, and roughly relaxed by the potential in the smaller cell, 2 hops whose saddles weren't reached lie at 2.11 eV and 2.53 eV. The search broke down there, so that is no result. Their bands had their highest images at 6.73 eV and 5.22 eV when given up, which is no result either. The search was then repeated with PET-OMat as the potential. Halfway along, and roughly relaxed by the potential in the smaller cell, 2 hops whose saddles weren't reached lie at 0.86 eV (though its saddle is probably over 1.06) and 0.86 eV. The search broke down there, so that is no result. Their bands had their highest images at 1.44 eV and 18.26 eV when given up, which is no result either. Every barrier, place, length and energy here, but the perfect crystal's, comes from structures that the learned potential relaxed and DFT didn't. Fixed settings of the search for hops, unless a run says otherwise: BFGS relaxes the defect's forms to 0.015 eV/Å or for 150 steps, whichever comes first. Each hop is first relaxed halfway along, in up to 5 of the roomiest ways past the atoms in between. Only hops that may bear on a barrier, and a few more, get a band, by one of those ways. Another way gets one only if its middle lies below that band's top, so a lower way can be missed. A band starts with 5 to 9 images between its ends, and has springs of 1 eV/Å² and the improved tangent. FIRE moves it to 0.3 eV/Å or for 25 steps, and then, with its top image climbing and looser limits for the others, to 0.04 eV/Å or for 80 steps. A band that passes a resting place is split there. A top image that hasn't settled is then moved on its own, by BFGS. A hop is given up if its ends relax to other places, if over 0.12 eV/Å is left on its top image, or if an atom jumps over 2.2 Å between images. In a larger cell BFGS relaxes each form and saddle to 0.01 eV/Å or for 110 steps, with a saddle kept from moving along its band. Any band still running 120 minutes into the search is stopped, and so is any relaxation at 180 minutes. Within one search, any second potential only recalculates the energies, with no atom moved, and its figures aren't given here."]}, "run_times": {"this_calculation": ["The learned potential PET-MAD, relaxations and nudged elastic bands for a vacancy's hops, then single points of the smaller cell in PET-OMat (67 atoms, minima and saddles relaxed again with 271 atoms): 3.6 min on 16 vCPUs (Intel Xeon).", "The learned potential PET-OMat, relaxations and nudged elastic bands for a vacancy's hops, then single points of the smaller cell in PET-MAD (67 atoms, at least 1 path, minima and saddles relaxed again with 271 atoms): 8.6 min on 16 vCPUs (AMD EPYC).", "Together these used 3.3 vCPU-hours."]}}